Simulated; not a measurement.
{"formula": "NaRhZrO4", "space_group": "Imma", "property": "doping limits", "method": {"name": "r²SCAN supercells of the charged native defects, at one k-point, corrected for their size, and set against HSE06's band edges", "program": "VASP 6.6.1, with our DFT code for the band edges and the permittivity, and pydefect 0.10.1 for the correction", "known_error": "Where two crystals' limits differed by 0.75 eV or more, the one with the lower value had reached the higher measured carrier density in 26 of 26 p-type pairs, mostly against three oxides, and 36 of 47 n-type ones, and in wide gaps the limits can be too hopeful by 0.7 eV or more."}, "notes": ["The limits are from vacancies of Na, Rh, Zr and O; interstitial Na, Rh, Zr and O; the antisites O on Na, O on Rh, O on Zr, Na on O, Rh on O, Rh on Na, Zr on O, Zr on Na, Zr on Rh, Na on Rh, Na on Zr and Rh on Zr. Net charges are in brackets, with any spin. With its electrons paired, each is taken at its usual charges, or, if it has none, at growing charges of both signs, up to one that is too great for it, and beyond 4 only as far as its ions' full charges lead. Unpaired electrons are tried where one of those states has a level for them. A listed state needn't be the defect's stable one anywhere in the gap, and at a high charge may include carriers that the host traps beside it. The supercell has 84 atoms, and its images lie 10.7 Å apart. There, at one mean-value k-point, away from Γ, VASP relaxed 121 defect structures with PBEsol, and then, with r²SCAN, each defect's best at each charge that it held. A relaxation stops, often at its first step in the second functional, once it is predicted to gain under 4 meV more in the first or 8 meV in the second, and that gain is counted. One that runs out of steps may have up to 50 meV left. The size correction (after Kumagai and Oba) uses a static permittivity of 17 to 20 by axis.", "A limit is the Fermi level at which the first of these native defects costs nothing, and says nothing of whether a dopant dissolves or is shallow.", "The remaining notes are on the crystal's structure and ground state.", "In our tests on compounds of Rh, Ir, Pd, Pt or Au with oxygen or a halogen, the gap in r²SCAN was typically 30 to 50% narrower than HSE06's, which may itself be too wide."], "values": {"host_band_gap_eV": 3.08, "p_type_limit_above_valence_band_eV": 0.7, "n_type_limit_below_conduction_band_eV": 1.71, "growth_for_these_limits": "the best for each doping"}, "structure": {"cell": {"a": 6.469, "b": 6.528, "c": 8.451}, "sites": [["Na", "4e", 0, 0.25, 0.6178], ["Rh", "4c", 0.25, 0.25, 0.25], ["Zr", "4a", 0, 0, 0], ["O", "8h", 0, 0.0485, 0.2469], ["O", "8i", 0.2067, 0.25, 0.0043]], "relaxed_in": "r²SCAN", "starting_structure": "a calculated one from the Alexandria database"}, "ground_state": {"method": "r²SCAN", "program": "our DFT code", "energy_above_hull_meV_per_atom": 107, "magnetic_order": "none"}, "notes_on_the_results": {"notes": ["Aligned by the mean electrostatic potential, HSE06's valence-band top lies 1.02 eV below r²SCAN's, and its conduction-band bottom 0.56 eV above r²SCAN's, whose gap is 1.50 eV with the supercell's settings. In compounds of Rh, HSE06's gap may err either way, and the limits with it, which we haven't checked. The chemical potentials are bounded by the crystal's competing phases, calculated in our DFT code with r²SCAN at 0 K, and by O₂ at 1000 K and 1 bar, with free energies from CODATA and the NIST-JANAF tables. Any lower form of its own formula is ignored. These energies put the crystal 107 meV per atom above its competing phases of other formulas, so it is taken as level with them, which narrows the chemical potentials' range or fixes them. No growth is in equilibrium with so unstable a crystal. Its own atoms' chemical potentials are on average 0.11 eV higher than those that are used, and one element's may be many times that, which could shift a limit either way.", "p-type limit: 0.70 eV, counted from the valence-band top into the gap. With the Fermi level there, Zr on Rh (+) costs nothing. This is with chemical potentials, counted from the elements at 0 K, of −2.35 eV for Na, −0.85 eV for Rh, −9.03 eV for Zr and −1.10 eV for O, in equilibrium with O₂ gas at 1000 K and 1 bar, solid ZrO₂ from the Materials Project, solid NaRhO₂ from the Materials Project and solid NaRh₂O₄ from the Materials Project.", "In that growth, with the Fermi level at the valence-band top, the formation energies, in the order in which the donors would pin it, are −0.70 eV for Zr on Rh (+), −0.28 eV for Zr on Na (3+), 0.00 eV for interstitial Na (+), 0.30 eV for interstitial Zr (4+), 0.57 eV for Rh on Na (2+, spin 1), 1.37 eV for interstitial Rh (3+), 1.32 eV for Zr on Na (2+, spin 1/2), 3.14 eV for Zr on O (4+), 2.16 eV for interstitial Rh (2+, spin 1/2), 1.36 eV for Rh on Na (+, spin 3/2), 4.31 eV for Zr on O (3+, spin 1/2), 2.04 eV for Na on O (+), 5.91 eV for Zr on O (2+) and 5.24 eV for Rh on O (+, spin 1). For interstitial Zr (3+) there is only a rough estimate from PBEsol, by which it would pin the Fermi level later. Zr on Rh (+) has 6 O at 2.11 Å, where Rh had 6 O at 2.09 Å.", "n-type limit: 1.71 eV, counted from the conduction-band bottom into the gap. With the Fermi level there, Rh on Zr (−) costs nothing. This is with chemical potentials, counted from the elements at 0 K, of −1.95 eV for Na, 0.00 eV for Rh, −7.77 eV for Zr and −1.73 eV for O, in equilibrium with elemental Rh, solid ZrO₂ from the Materials Project, solid NaRhO₂ from the Materials Project and solid Na₂ZrO₃ from the Materials Project.", "In that growth, with the Fermi level at the conduction-band bottom, the formation energies, in the order in which the acceptors would pin it, are −1.71 eV for Rh on Zr (−), −3.23 eV for Na on Rh (2−), −3.63 eV for Na on Zr (3−), −2.29 eV for Na on Zr (2−, spin 1/2), −3.42 eV for the Rh vacancy (3−), −4.12 eV for O on Rh (5−), −3.06 eV for O on Rh (4−, spin 1/2), −2.75 eV for the Zr vacancy (4−), −1.82 eV for the Zr vacancy (3−, spin 1/2), −2.17 eV for O on Na (4−, spin 1/2), −1.56 eV for O on Na (3−), −1.47 eV for O on Rh (3−), −1.34 eV for interstitial O (3−, spin 1/2), −0.43 eV for the Na vacancy (−), −1.52 eV for O on Zr (6−), −0.50 eV for interstitial O (2−), −0.17 eV for O on Zr (4−), 0.25 eV for Rh on O (3−), 0.39 eV for Na on O (3−), 0.40 eV for O on Zr (3−, spin 1/2), 0.71 eV for Na on O (2−, spin 1/2), 1.47 eV for Rh on O (2−, spin 1/2), 1.51 eV for O on Zr (2−, spin 1), 2.03 eV for Na on O (−), 2.21 eV for Rh on O (−), 2.56 eV for O on Na (−), 5.83 eV for Zr on O (2−) and 7.05 eV for Zr on O (−, spin 1/2). For Zr on O (4−) there is only a rough estimate from PBEsol, by which it would pin the Fermi level later. Rh on Zr (−) has 6 O at 2.07 Å, where Zr had 6 O at 2.11 Å.", "The O vacancy (2+), the O vacancy (+), O on Na (+), O on Rh (+), O on Zr (2+), O on Zr (+), Na on O (3+), Na on O (2+), Rh on O (3+), Rh on O (2+), Zr on O (6+), Zr on O (5+), O on Rh (−) and O on Zr (−) are left out, since each doesn't hold that charge here, and takes electrons from the valence band or from distant atoms. Whether a defect holds a charge was tested only in PBEsol or r²SCAN, so a state that is left out might be held with the Fermi level between r²SCAN's band edge and HSE06's. The p-type limit lies beyond r²SCAN's own band edge, so such a state could pin the Fermi level sooner."]}, "run_times": {"this_property": ["Our DFT code, r²SCAN single point (14 atoms, 4×4×4 k-mesh): 6 s on 4 vCPUs (Intel Xeon).", "Our DFT code, HSE06 single point with band energies (14 atoms, 4×4×4 k-mesh, bands at 4 k-points): 80 s on 16 vCPUs (Intel Xeon).", "Our DFT code, r²SCAN single point with band energies (14 atoms, 5×5×5 k-mesh, bands at 4 k-points): 10 s on 4 vCPUs (Intel Xeon).", "Our DFT code, r²SCAN DFPT Γ-point phonons, permittivity and Born charges with their ground state (14 atoms, 96 k-points, further k-points of its own for the field's response): 65 s on 16 vCPUs (Intel Xeon).", "pydefect, finite-size charge corrections, 167 runs: 1 to 3 s each on 4 vCPUs, summing to 7.2 min.", "Its runs, timed or not, include those on the perfect crystal, and any on an element, but not those behind its hull of competing phases."]}}